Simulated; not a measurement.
{"formula": "Ce2C3", "space_group": "I-43d", "property": "Bader charges", "method": {"name": "r²SCAN, with Bader's analysis of the density", "program": "our DFT code", "known_error": "In our tests on over 100 crystals, our DFT code's and VASP's mean charges of an element differed by 0.01 e in the median, and by about 0.3 e at most, in perchlorates, where our DFT code's match a calculation with all the electrons."}, "notes": ["A Bader charge is not an oxidation state: in a salt it's usually smaller, and in an alloy it also counts how the atoms share the space.", "Our own script averages the atoms' charges, and gives any maximum of the density on a bond between two like atoms of a non-metal or metalloid to those atoms.", "Electrons between the atoms, as in an electride, count as an atom's unless the density has a maximum there.", "The remaining notes are on the crystal's structure and ground state.", "r²SCAN leaves the 4f electron of trivalent Ce at the Fermi level, which can make an insulator a metal. A partly filled 4f shell has several states in r²SCAN, and a calculation can end in one that is up to 0.1 eV per atom above the lowest."], "caution": "The crystal's structure or ground state is in some doubt; see the notes after the results.", "structure": {"cell": {"a": 8.402}, "sites": [["Ce", "16c", 0.0486, 0.0486, 0.0486], ["C", "24d", 0.2936, 0, 0.25]], "relaxed_in": "r²SCAN", "starting_structure": "a calculated one from the Materials Project"}, "values": {"mean_charges_e": {"Ce": 1.6, "C": -1.07}, "mean_basin_volumes_Å3": {"Ce": 18.6, "C": 12.3}}, "ground_state": {"method": "r²SCAN", "program": "our DFT code", "energy_above_hull_meV_per_atom": 0, "magnetic_order": "none"}, "notes_on_the_results": {"notes": ["The remaining notes are on the crystal's structure and ground state.", "One compound that might be among its lowest competing phases, Ce₄C₇ (structure by analogy, space group P2_1/c, with 44 atoms in its primitive cell), went uncalculated, so the energy above the hull may be too low."]}, "run_times": {"this_property": ["Our DFT code, r²SCAN single point with Bader charges (20 atoms, 7×7×7 k-mesh): 76 s on 4 vCPUs (AMD EPYC)."]}}